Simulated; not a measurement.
{"material": "amorphous SiO₂/largely crystalline HfO₂ with an oxide layer of 75% Pm and 25% Lu", "family": "dipole layers between amorphous silica and largely crystalline hafnia", "design": {"dopant": "Pm", "codopant": "Lu", "share": 25}, "added_cations_1e14_per_cm2": {"Lu": 1.81, "Pm": 5.44}, "method": "Learned potentials made this structure. NEP89 quenched the two films, and PET-MAD relaxed them, and then, with every mass set to 25 u, melted the middle of the stack at 5000 K, held it at 3200 K for 4.5 ps, cooled it to 1400 K in 9 ps and then to 100 K, and relaxed it. r²SCAN in our DFT code at 500 eV (PAW, Γ point, dipole correction) then relaxed it for up to 12 steps, towards 0.12 eV/Å. Atoms tagged 0 stayed where the potentials put them, and those tagged 2 moved as one body. The undoped stacks' and crystalline oxides' values were calculated beforehand in our DFT code, with the same PAW files. A threshold shift is the vacuum step of a blank, which is the same stack with a layer of HfO₂, less this stack's. The learned potential is poor for open 4f shells, so it melted La in place of Pm, and only the DFT relaxation tells the two apart. There Pm is trivalent, with its 4f electrons held in the core, so their levels are left out of the gap.", "check_against_measurements": "This method missed its check: for six elements, differences between mean shifts were 0.32 V off, where 0.25 was allowed and predicting no change gives 0.44. That supports a large change's direction, and not its size. The other quantities are unchecked. No measured shift was compared for Lu. No measured shift was compared for Pm.", "limits": "There is no silicon channel, gate metal or fixed charge, and the layer was put at the interface by hand. The potentials have no explicit long-range electrostatics. PET-MAD's energies favour large dipoles more than r²SCAN's do, so it probably exaggerates differences between layers. The slab's free faces can set its gap. The melt's height is fixed by an assumed volume for each oxide, which the added thickness mostly repeats.", "note": "This is one small glass. Its step scatters from glass to glass by 0.6 to 1.2 V, depending on the layer, so only the mean of many is a prediction. A state's shares are as our DFT code divides it among the atoms, and another division would give other shares.", "caution": "Some of these results are doubtful; see the notes after them.", "zero_of_the_shifts": "The blank only adds HfO₂ to HfO₂, which should shift nothing, yet its vacuum step lies 0.26 ± 0.05 V from that of the stack with no layer, for an unknown cause. So the zero of these shifts is unsure by about that much, and those from the blank were mostly more negative than the measured ones.", "threshold_shift_of_all_cells_V": {"mean": -0.465, "standard_error": 0.071, "cells": 128, "mean_from_the_stack_with_no_layer": -0.201}, "r2SCAN": {"vacuum_step_hafnia_less_silica_eV": 0.147, "slab_gap_eV": 3.816, "highest_filled_state_shares": {"O": 0.91, "Si": 0.01, "Hf": 0.02, "Pm": 0.01, "Lu": 0.05}, "lowest_empty_state_shares": {"O": 0.69, "Si": 0.27, "Hf": 0.0, "Pm": 0.04, "Lu": 0.0}, "threshold_shift_V": -1.575, "largest_force_left_eV_per_angstrom": 0.549, "dopants": {"Lu": {"effective_coordination_number": 5.49, "oxygen_bond_angstrom": 2.223, "share_of_its_oxygens_on_Si": 0.4, "share_of_its_oxygens_on_Hf": 0.5}, "Pm": {"effective_coordination_number": 5.18, "oxygen_bond_angstrom": 2.362, "share_of_its_oxygens_on_Si": 0.42, "share_of_its_oxygens_on_Hf": 0.54}}, "Si_O_Si_bridges": 40, "oxygens_on_one_Si": 16, "O_O_bonds": 0}, "structure_from_the_learned_potentials": {"cell_angstrom": [10.5, 10.5, 29.0], "elements": "O Si Si Si O O O Si O O O Si Si O Si O Si Si Si O Si O O Si O O O Si Si O O O O O Si O O Si O O Si O O O O Si O O Si O O O O Si O Si O O O Si Si O O Si O O O O O O O O O O O O O O O Hf O O O Hf O O O Hf O O Hf O Hf O O O O Hf O O O Hf O O Hf O O Hf Hf Hf O O O Hf O Hf O O O O O Hf Hf Hf Hf O O O Hf Hf O O Hf O O O Hf Hf Hf O Hf O O O O Pm O Pm Pm O O O O O O O Pm O Pm O Pm Lu Lu O", "tags": "00111100000110111001000110100110001110100111110011010100111110001101111012212111111212121221211121122221122121122121221212122111122212221121222111111111111111111111", "positions_angstrom": [[3.377, 3.662, 5.818], [4.443, 4.417, 6.802], [7.469, 6.99, 8.655], [4.307, 9.189, 14.045], [4.917, 7.663, 13.59], [2.547, 6.677, 11.549], [4.053, 10.207, 8.267], [3.452, 9.07, 7.264], [10.32, 10.194, 5.632], [0.429, 7.787, 6.915], [9.6, 4.135, 7.13], [5.389, 4.982, 16.023], [5.458, 0.33, 8.789], [0.727, 4.237, 5.174], [7.101, 6.067, 11.558], [6.311, 9.796, 9.813], [0.946, 7.018, 11.37], [1.226, 7.245, 8.263], [0.24, 4.218, 8.248], [6.645, 2.429, 12.416], [5.361, 7.169, 6.746], [0.87, 9.965, 8.086], [9.397, 2.346, 5.141], [7.664, 9.848, 8.783], [0.557, 1.361, 10.006], [4.699, 8.564, 6.36], [8.624, 2.333, 10.767], [9.644, 3.925, 5.543], [10.428, 0.563, 8.762], [2.498, 9.501, 11.367], [9.017, 10.479, 9.333], [4.219, 6.012, 6.679], [7.773, 5.666, 7.774], [6.551, 6.678, 5.754], [1.633, 9.396, 12.763], [6.335, 3.621, 9.981], [10.327, 3.824, 9.714], [0.819, 9.331, 6.586], [5.505, 6.018, 11.475], [2.749, 7.837, 8.102], [1.814, 3.294, 6.021], [8.158, 8.403, 8.226], [1.121, 0.41, 12.986], [4.173, 3.97, 15.798], [7.454, 6.958, 12.906], [7.35, 3.226, 11.196], [6.019, 4.172, 6.409], [0.948, 5.666, 8.36], [7.504, 1.878, 13.725], [10.481, 5.856, 11.87], [9.992, 1.498, 7.508], [0.525, 8.234, 12.49], [1.41, 1.772, 5.61], [4.751, 3.305, 9.686], [2.364, 9.515, 6.136], [7.235, 5.285, 6.264], [7.873, 4.654, 11.777], [4.888, 1.652, 9.484], [0.757, 7.635, 9.806], [10.236, 2.596, 10.764], [6.306, 6.935, 14.096], [4.112, 3.984, 8.327], [5.928, 7.349, 8.274], [10.37, 1.303, 5.927], [7.704, 6.787, 10.219], [0.395, 2.833, 12.179], [1.483, 3.366, 7.619], [6.765, 0.346, 7.779], [0.92, 2.447, 15.374], [6.986, 7.715, 15.317], [3.8, 3.481, 10.944], [8.346, 4.826, 5.148], [1.708, 1.553, 20.206], [3.342, 5.408, 22.042], [10.341, 0.158, 22.039], [8.546, 1.525, 20.144], [6.841, 7.936, 21.851], [7.089, 1.582, 17.881], [9.125, 3.515, 17.936], [2.973, 3.331, 19.609], [8.468, 6.568, 20.192], [1.509, 6.652, 20.269], [9.993, 6.25, 18.224], [10.342, 3.934, 23.427], [2.51, 0.131, 16.775], [8.59, 2.641, 23.799], [4.819, 9.434, 15.538], [1.592, 1.271, 22.321], [8.967, 0.974, 16.193], [5.091, 7.893, 23.807], [3.342, 3.933, 23.424], [5.246, 6.949, 20.287], [5.094, 1.27, 22.321], [8.779, 9.128, 19.732], [6.893, 4.273, 19.51], [4.027, 8.348, 18.259], [3.34, 2.682, 21.838], [8.137, 5.322, 18.387], [5.003, 1.54, 20.189], [1.596, 5.081, 23.858], [3.342, 0.155, 22.036], [8.592, 6.526, 22.338], [1.591, 2.64, 23.792], [9.712, 5.601, 15.241], [3.402, 6.984, 19.574], [8.592, 10.337, 23.855], [10.343, 5.41, 22.046], [10.344, 7.699, 19.577], [10.341, 9.19, 23.434], [10.223, 1.125, 14.44], [6.803, 4.489, 16.727], [5.092, 2.64, 23.793], [10.334, 2.686, 21.84], [8.563, 10.452, 18.05], [5.092, 5.08, 23.857], [0.979, 9.323, 16.865], [10.333, 7.937, 21.852], [8.589, 7.894, 23.813], [9.424, 8.888, 17.172], [6.84, 2.684, 21.839], [3.451, 2.308, 18.055], [8.591, 1.274, 22.324], [6.751, 2.384, 19.708], [5.094, 6.522, 22.335], [6.843, 3.933, 23.426], [1.348, 8.87, 18.872], [6.988, 6.957, 18.046], [6.571, 9.456, 18.322], [5.612, 8.192, 16.94], [3.342, 9.189, 23.43], [6.844, 5.409, 22.043], [1.593, 10.336, 23.852], [10.41, 2.314, 19.477], [5.091, 10.336, 23.853], [1.589, 7.894, 23.805], [8.594, 5.082, 23.859], [7.912, 2.664, 16.373], [7.033, 8.031, 19.762], [6.842, 9.188, 23.433], [2.686, 8.959, 13.952], [1.592, 6.523, 22.335], [6.843, 0.156, 22.039], [3.34, 7.934, 21.85], [1.165, 3.785, 18.961], [4.823, 6.399, 16.538], [3.646, 4.682, 13.213], [3.409, 2.375, 13.712], [3.126, 1.338, 11.865], [1.05, 5.251, 16.622], [6.542, 1.964, 15.014], [8.437, 0.602, 13.428], [4.722, 10.068, 12.764], [8.749, 2.925, 14.287], [1.148, 7.496, 16.206], [5.87, 5.392, 14.422], [0.181, 9.787, 15.041], [3.305, 0.096, 18.936], [1.762, 4.98, 14.275], [9.458, 7.797, 14.863], [3.529, 5.135, 18.99], [4.294, 8.078, 11.092], [10.375, 4.511, 13.494], [2.974, 2.086, 15.819], [10.415, 0.736, 18.342]]}, "structure_after_r2SCAN": {"cell_angstrom": [10.5, 10.5, 29.0], "elements": "O Si Si Si O O O Si O O O Si Si O Si O Si Si Si O Si O O Si O O O Si Si O O O O O Si O O Si O O Si O O O O Si O O Si O O O O Si O Si O O O Si Si O O Si O O O O O O O O O O O O O O O Hf O O O Hf O O O Hf O O Hf O Hf O O O O Hf O O O Hf O O Hf O O Hf Hf Hf O O O Hf O Hf O O O O O Hf Hf Hf Hf O O O Hf Hf O O Hf O O O Hf Hf Hf O Hf O O O O Pm O Pm Pm O O O O O O O Pm O Pm O Pm Lu Lu O", "tags": "00111100000110111001000110100110001110100111110011010100111110001101111012212111111212121221211121122221122121122121221212122111122212221121222111111111111111111111", "positions_angstrom": [[3.377, 3.662, 5.818], [4.443, 4.417, 6.802], [7.527, 7.101, 8.508], [4.437, 9.737, 13.639], [5.276, 8.365, 13.047], [2.783, 6.772, 11.471], [4.053, 10.207, 8.267], [3.452, 9.07, 7.264], [10.32, 10.194, 5.632], [0.429, 7.787, 6.915], [9.6, 4.135, 7.13], [5.483, 5.548, 15.629], [5.43, 0.402, 8.797], [0.727, 4.237, 5.174], [7.294, 6.346, 11.331], [6.295, 9.793, 9.727], [1.146, 7.004, 11.351], [1.226, 7.245, 8.263], [0.24, 4.218, 8.248], [6.544, 2.862, 12.239], [5.361, 7.169, 6.746], [0.87, 9.965, 8.086], [9.397, 2.346, 5.141], [7.634, 9.92, 8.671], [0.505, 1.396, 10.006], [4.699, 8.564, 6.36], [8.511, 2.413, 10.567], [9.644, 3.925, 5.543], [10.428, 0.563, 8.762], [2.576, 9.647, 11.097], [9.006, 10.444, 9.286], [4.219, 6.012, 6.679], [7.773, 5.666, 7.774], [6.551, 6.678, 5.754], [1.736, 9.498, 12.499], [6.337, 3.749, 9.745], [10.365, 3.85, 9.724], [0.819, 9.331, 6.586], [5.699, 6.336, 11.197], [2.749, 7.837, 8.102], [1.814, 3.294, 6.021], [8.054, 8.537, 7.906], [1.098, 0.465, 12.728], [4.424, 4.407, 15.361], [7.706, 7.242, 12.639], [7.353, 3.463, 10.979], [6.019, 4.172, 6.409], [0.948, 5.666, 8.36], [7.374, 2.242, 13.519], [10.884, 5.717, 11.852], [9.992, 1.498, 7.508], [0.714, 8.246, 12.383], [1.41, 1.772, 5.61], [4.767, 3.365, 9.667], [2.364, 9.515, 6.136], [7.235, 5.285, 6.264], [7.988, 4.885, 11.417], [4.824, 1.692, 9.529], [0.82, 7.62, 9.808], [10.117, 2.619, 10.734], [6.497, 7.475, 13.715], [4.112, 3.984, 8.327], [5.928, 7.349, 8.274], [10.37, 1.303, 5.927], [7.969, 7.081, 10.031], [0.123, 2.795, 12.218], [1.483, 3.366, 7.619], [6.724, 0.512, 7.779], [0.69, 2.734, 14.956], [7.097, 8.203, 15.006], [3.837, 3.645, 10.912], [8.346, 4.826, 5.148], [1.679, 2.253, 19.806], [3.252, 6.039, 21.63], [10.25, 0.788, 21.627], [8.469, 2.076, 19.73], [6.75, 8.566, 21.44], [6.96, 2.11, 17.569], [8.986, 3.968, 17.725], [2.834, 4.166, 19.273], [8.421, 7.156, 19.782], [1.347, 7.27, 19.859], [9.88, 6.863, 17.757], [10.251, 4.565, 23.015], [2.508, 0.892, 16.504], [8.5, 3.271, 23.387], [4.949, 9.982, 15.12], [1.501, 1.901, 21.909], [8.867, 1.364, 15.955], [5.0, 8.523, 23.395], [3.252, 4.563, 23.012], [5.09, 7.615, 19.86], [5.003, 1.9, 21.909], [8.64, 9.738, 19.521], [6.688, 4.92, 19.082], [4.059, 9.164, 17.894], [3.25, 3.312, 21.426], [8.082, 5.862, 18.003], [4.986, 2.083, 19.799], [1.505, 5.711, 23.446], [3.251, 0.785, 21.624], [8.501, 7.157, 21.927], [1.5, 3.271, 23.38], [9.943, 5.928, 15.18], [3.201, 7.872, 19.185], [8.501, 10.968, 23.443], [10.252, 6.041, 21.634], [10.233, 8.377, 19.15], [10.25, 9.82, 23.022], [10.104, 1.338, 14.043], [6.922, 5.082, 16.291], [5.001, 3.27, 23.381], [10.244, 3.316, 21.428], [8.467, 11.068, 17.881], [5.002, 5.71, 23.445], [1.036, 10.083, 16.709], [10.242, 8.568, 21.44], [8.498, 8.524, 23.402], [9.577, 9.414, 17.235], [6.75, 3.314, 21.427], [3.404, 3.143, 17.775], [8.5, 1.904, 21.912], [6.673, 3.032, 19.323], [5.003, 7.152, 21.923], [6.752, 4.563, 23.015], [1.526, 9.547, 18.722], [6.971, 7.505, 17.637], [6.634, 9.983, 17.889], [5.558, 8.759, 16.579], [3.251, 9.819, 23.018], [6.753, 6.039, 21.632], [1.502, 10.966, 23.44], [10.337, 2.913, 19.106], [5.0, 10.966, 23.441], [1.498, 8.524, 23.394], [8.503, 5.712, 23.447], [7.864, 3.107, 16.061], [6.937, 8.572, 19.369], [6.751, 9.818, 23.021], [2.872, 9.21, 13.662], [1.501, 7.154, 21.923], [6.752, 0.786, 21.627], [3.249, 8.564, 21.438], [1.027, 4.454, 18.563], [4.839, 6.924, 16.172], [3.754, 4.899, 13.049], [3.258, 2.747, 13.454], [2.976, 1.558, 11.686], [1.317, 5.945, 16.611], [6.446, 2.308, 14.82], [8.285, 0.967, 13.152], [4.645, 10.768, 12.434], [8.606, 3.304, 14.055], [1.312, 8.15, 16.299], [5.866, 5.988, 14.029], [0.097, 10.098, 14.89], [3.292, 0.91, 18.623], [2.002, 5.049, 14.527], [9.483, 8.082, 15.339], [3.214, 5.997, 18.488], [4.36, 8.207, 10.815], [10.562, 4.593, 13.664], [2.798, 2.87, 15.515], [10.43, 1.294, 18.027]]}, "notes_on_the_results": {"known_limit": "Where our DFT code holds a lanthanide's 4f shell in the core, it uses pslibrary's PAW files with an added f projector. That projector was set by agreement with VASP, so a repeat in VASP isn't wholly independent. "}, "run_times": ["melt and quench of 2 cells with the learned potential PET-MAD, 64 runs (164 atoms): 3,929 to 6,379 s each on 4 vCPUs (AMD EPYC).", "r²SCAN relaxation in our DFT code, 128 runs (164 atoms): 197 to 1,053 s each on 16 vCPUs (AMD EPYC, Intel Xeon).", "HSE06 single point in our DFT code, 4 runs (164 atoms): 778 to 956 s each on 16 vCPUs (AMD EPYC, Intel Xeon)."]}